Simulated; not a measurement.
{"series": "Ions by the loss of X from SnBrX3, in the gas", "what_changes": "the ligand X", "about": "These values are gathered from the members' own records, and the series may have further members that aren't given here. A pair of members is compared in the methods that have both. The methods disagree on it if two put it in opposite orders, each by more than any stated margin, and it's otherwise too close to tell if one is within that margin. Signs are counted likewise. A percentage is null where the mean size is within the margin. Agreement between methods doesn't show that they're right.", "quantities": [{"quantity": "the threshold at 0 K of dissociative attachment, with the electron on what is lost, in eV", "methods_and_checks": ["A threshold is the least energy that an electron has to bring for the parts at rest, with no barrier or resonance calculated, and a negative one means that the step gives out energy. Single points in PySCF, in a triple-zeta basis with diffuse functions (quadruple zeta for CCSD(T)), on ωB97X-D3(BJ) structures, with a shared spin–orbit shift and, unless the value is vertical, zero-point energy. A member may never have been made. Each ion has the lowest form that any start reached. Other isomers weren't searched for, and may lie lower. Thresholds of attachment aren't checked against measurements."], "members": [{"member": "e⁻ + SnH3Br → SnH2Br + H⁻ (X = H)", "ωB97M-V": 2.36, "PBE0-D3(BJ)": 2.41, "r²SCAN-D4": 2.31, "B2GP-PLYP-D3(BJ)": 2.53, "CCSD(T)": 2.42}, {"member": "e⁻ + SnMe3Br → SnMe2Br + CH3⁻ (X = Me)", "ωB97M-V": 2.88, "PBE0-D3(BJ)": 2.9, "r²SCAN-D4": 2.75, "B2GP-PLYP-D3(BJ)": 2.9, "CCSD(T)": 2.91}, {"member": "e⁻ + SnF3Br → SnF2Br + F⁻ (X = F)", "ωB97M-V": 1.2, "PBE0-D3(BJ)": 1.16, "r²SCAN-D4": 1.19, "B2GP-PLYP-D3(BJ)": 1.15, "CCSD(T)": 1.34}, {"member": "e⁻ + SnCl3Br → SnCl2Br + Cl⁻ (X = Cl)", "ωB97M-V": -0.05, "PBE0-D3(BJ)": -0.07, "r²SCAN-D4": -0.14, "B2GP-PLYP-D3(BJ)": -0.05, "CCSD(T)": 0.04}, {"member": "e⁻ + SnBrI3 → SnBrI2 + I⁻ (X = I)", "ωB97M-V": -0.7, "PBE0-D3(BJ)": -0.69, "r²SCAN-D4": -0.82, "B2GP-PLYP-D3(BJ)": -0.6, "CCSD(T)": -0.66}], "agreement": {"margin": 0.05, "all methods": {"on_each_member's_sign": {"agree": 4, "disagree": 0, "too_close_to_tell": 1}, "on_each_pair's_order": {"agree": 10, "disagree": 0}}, "PBE0-D3(BJ) against ωB97M-V": {"on_each_member's_sign": {"agree": 4, "disagree": 0, "too_close_to_tell": 1}, "on_each_pair's_order": {"agree": 10, "disagree": 0}, "mean_difference": 0.004, "mean_absolute_difference_as_percent_of_the_mean_size": 1.9, "mean_absolute_difference_in_changes_between_members_as_percent_of_their_mean_size": 2.3}, "r²SCAN-D4 against ωB97M-V": {"on_each_member's_sign": {"agree": 4, "disagree": 0, "too_close_to_tell": 1}, "on_each_pair's_order": {"agree": 10, "disagree": 0}, "mean_difference": -0.08, "mean_absolute_difference_as_percent_of_the_mean_size": 5.6, "mean_absolute_difference_in_changes_between_members_as_percent_of_their_mean_size": 3.2}, "B2GP-PLYP-D3(BJ) against ωB97M-V": {"on_each_member's_sign": {"agree": 4, "disagree": 0, "too_close_to_tell": 1}, "on_each_pair's_order": {"agree": 10, "disagree": 0}, "mean_difference": 0.048, "mean_absolute_difference_as_percent_of_the_mean_size": 4.7, "mean_absolute_difference_in_changes_between_members_as_percent_of_their_mean_size": 5.6}, "CCSD(T) against ωB97M-V": {"on_each_member's_sign": {"agree": 4, "disagree": 0, "too_close_to_tell": 1}, "on_each_pair's_order": {"agree": 10, "disagree": 0}, "mean_difference": 0.072, "mean_absolute_difference_as_percent_of_the_mean_size": 5.0, "mean_absolute_difference_in_changes_between_members_as_percent_of_their_mean_size": 2.8}}}, {"quantity": "the threshold at 0 K of dissociative ionisation, in eV", "methods_and_checks": ["A threshold is the least energy that an electron has to bring for the parts at rest, with no barrier or resonance calculated, and a negative one means that the step gives out energy. Single points in PySCF, in a triple-zeta basis with diffuse functions (quadruple zeta for CCSD(T)), on ωB97X-D3(BJ) structures, with a shared spin–orbit shift and, unless the value is vertical, zero-point energy. A member may never have been made. Each ion has the lowest form that any start reached. Other isomers weren't searched for, and may lie lower. The check that follows covers only the members that are marked as within it. On 16 measured thresholds of dissociative ionisation (of halomethanes, three hydrides and three carbonyls), ωB97M-V is off by a mean of 0.25 eV (2.1%), which passes the limit of 3% that was set beforehand, as do its trends."], "members": [{"member": "e⁻ + SnH3Br → SnH2Br⁺ + H + 2 e⁻ (X = H)", "ωB97M-V": 10.83, "PBE0-D3(BJ)": 10.73, "r²SCAN-D4": 10.82, "B2GP-PLYP-D3(BJ)": 10.73, "CCSD(T)": 10.87}, {"member": "e⁻ + SnMe3Br → SnMe2Br⁺ + CH3 + 2 e⁻ (X = Me)", "ωB97M-V": 9.84, "PBE0-D3(BJ)": 9.72, "r²SCAN-D4": 9.6, "B2GP-PLYP-D3(BJ)": 9.73, "CCSD(T)": 9.88}, {"member": "e⁻ + SnF3Br → SnF2Br⁺ + F + 2 e⁻ (X = F)", "ωB97M-V": 13.84, "PBE0-D3(BJ)": 13.69, "r²SCAN-D4": 13.86, "B2GP-PLYP-D3(BJ)": 13.8, "CCSD(T)": 13.93}, {"member": "e⁻ + SnCl3Br → SnCl2Br⁺ + Cl + 2 e⁻ (X = Cl)", "ωB97M-V": 12.05, "PBE0-D3(BJ)": 11.99, "r²SCAN-D4": 12.06, "B2GP-PLYP-D3(BJ)": 11.98, "CCSD(T)": 12.05}, {"member": "e⁻ + SnBrI3 → SnBrI2⁺ + I + 2 e⁻ (X = I)", "ωB97M-V": 10.11, "PBE0-D3(BJ)": 10.16, "r²SCAN-D4": 10.13, "B2GP-PLYP-D3(BJ)": 10.13, "CCSD(T)": 10.09}], "agreement": {"margin": 0.05, "all methods": {"on_each_member's_sign": {"agree": 5, "disagree": 0}, "on_each_pair's_order": {"agree": 10, "disagree": 0}}, "PBE0-D3(BJ) against ωB97M-V": {"on_each_member's_sign": {"agree": 5, "disagree": 0}, "on_each_pair's_order": {"agree": 10, "disagree": 0}, "mean_difference": -0.076, "mean_absolute_difference_as_percent_of_the_mean_size": 0.8, "mean_absolute_difference_in_changes_between_members_as_percent_of_their_mean_size": 4.6}, "r²SCAN-D4 against ωB97M-V": {"on_each_member's_sign": {"agree": 5, "disagree": 0}, "on_each_pair's_order": {"agree": 10, "disagree": 0}, "mean_difference": -0.04, "mean_absolute_difference_as_percent_of_the_mean_size": 0.5, "mean_absolute_difference_in_changes_between_members_as_percent_of_their_mean_size": 5.5}, "B2GP-PLYP-D3(BJ) against ωB97M-V": {"on_each_member's_sign": {"agree": 5, "disagree": 0}, "on_each_pair's_order": {"agree": 10, "disagree": 0}, "mean_difference": -0.06, "mean_absolute_difference_as_percent_of_the_mean_size": 0.6, "mean_absolute_difference_in_changes_between_members_as_percent_of_their_mean_size": 3.2}, "CCSD(T) against ωB97M-V": {"on_each_member's_sign": {"agree": 5, "disagree": 0}, "on_each_pair's_order": {"agree": 10, "disagree": 0}, "mean_difference": 0.03, "mean_absolute_difference_as_percent_of_the_mean_size": 0.3, "mean_absolute_difference_in_changes_between_members_as_percent_of_their_mean_size": 2.6}}}, {"quantity": "the threshold at 0 K of dissociative attachment, with the electron on what remains, in eV", "methods_and_checks": ["A threshold is the least energy that an electron has to bring for the parts at rest, with no barrier or resonance calculated, and a negative one means that the step gives out energy. Single points in PySCF, in a triple-zeta basis with diffuse functions (quadruple zeta for CCSD(T)), on ωB97X-D3(BJ) structures, with a shared spin–orbit shift and, unless the value is vertical, zero-point energy. A member may never have been made. Each ion has the lowest form that any start reached. Other isomers weren't searched for, and may lie lower. Thresholds of attachment aren't checked against measurements."], "members": [{"member": "e⁻ + SnH3Br → SnH2Br⁻ + H (X = H)", "ωB97M-V": 0.52, "PBE0-D3(BJ)": 0.46, "r²SCAN-D4": 0.46, "B2GP-PLYP-D3(BJ)": 0.45, "CCSD(T)": 0.51}, {"member": "e⁻ + SnMe3Br → SnMe2Br⁻ + CH3 (X = Me)", "ωB97M-V": 0.56, "PBE0-D3(BJ)": 0.56, "r²SCAN-D4": 0.35, "B2GP-PLYP-D3(BJ)": 0.48, "CCSD(T)": 0.52}, {"member": "e⁻ + SnF3Br → SnF2Br⁻ + F (X = F)", "ωB97M-V": 0.45, "PBE0-D3(BJ)": 0.41, "r²SCAN-D4": 0.54, "B2GP-PLYP-D3(BJ)": 0.38, "CCSD(T)": 0.55}, {"member": "e⁻ + SnCl3Br → SnCl2Br⁻ + Cl (X = Cl)", "ωB97M-V": -0.53, "PBE0-D3(BJ)": -0.51, "r²SCAN-D4": -0.51, "B2GP-PLYP-D3(BJ)": -0.64, "CCSD(T)": -0.54}, {"member": "e⁻ + SnBrI3 → SnBrI2⁻ + I (X = I)", "ωB97M-V": -1.72, "PBE0-D3(BJ)": -1.55, "r²SCAN-D4": -1.62, "B2GP-PLYP-D3(BJ)": -1.61, "CCSD(T)": -1.68}], "agreement": {"margin": 0.05, "all methods": {"on_each_member's_sign": {"agree": 5, "disagree": 0}, "on_each_pair's_order": {"agree": 7, "disagree": 3}}, "PBE0-D3(BJ) against ωB97M-V": {"on_each_member's_sign": {"agree": 5, "disagree": 0}, "on_each_pair's_order": {"agree": 8, "disagree": 0, "too_close_to_tell": 2}, "mean_difference": 0.018, "mean_absolute_difference_as_percent_of_the_mean_size": 7.7, "mean_absolute_difference_in_changes_between_members_as_percent_of_their_mean_size": 9.3}, "r²SCAN-D4 against ωB97M-V": {"on_each_member's_sign": {"agree": 5, "disagree": 0}, "on_each_pair's_order": {"agree": 7, "disagree": 2, "too_close_to_tell": 1}, "mean_difference": -0.012, "mean_absolute_difference_as_percent_of_the_mean_size": 12.7, "mean_absolute_difference_in_changes_between_members_as_percent_of_their_mean_size": 13.7}, "B2GP-PLYP-D3(BJ) against ωB97M-V": {"on_each_member's_sign": {"agree": 5, "disagree": 0}, "on_each_pair's_order": {"agree": 9, "disagree": 0, "too_close_to_tell": 1}, "mean_difference": -0.044, "mean_absolute_difference_as_percent_of_the_mean_size": 11.6, "mean_absolute_difference_in_changes_between_members_as_percent_of_their_mean_size": 8.0}, "CCSD(T) against ωB97M-V": {"on_each_member's_sign": {"agree": 5, "disagree": 0}, "on_each_pair's_order": {"agree": 7, "disagree": 0, "too_close_to_tell": 3}, "mean_difference": 0.016, "mean_absolute_difference_as_percent_of_the_mean_size": 5.3, "mean_absolute_difference_in_changes_between_members_as_percent_of_their_mean_size": 5.9}}}]}